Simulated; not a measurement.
{"formula": "Ca2YbRuO6", "space_group": "P2_1/c", "property": "band gap and magnetic moments under pressure", "method": {"name": "r²SCAN, from cells of slightly less and more volume with the shape and atoms relaxed, at 0 K", "program": "dft", "known_error": "In our tests of r²SCAN on nine mostly stiff crystals without moments, the gap's dE/d ln V was on average 1.0 eV from the measured one and its dE/dP 7 meV per GPa, though a soft crystal's error per GPa can be many times that, and those tests say nothing of a magnet's slopes."}, "notes": ["The slopes leave out spin–orbit coupling, which can change them.", "The remaining notes are on the crystal's structure and ground state.", "r²SCAN binds trivalent Yb too weakly, by about 0.6 eV for each Yb atom beyond its usual error, and divalent YbCl₂ by 0.4, in our tests against measurement. It also puts Yb's filled 4f levels too high, which narrows the gap of a compound of divalent Yb or closes it.", "Beside the open 4f shell of trivalent Ce, Eu or Yb, the gap in r²SCAN usually opens at the 4f levels, and was 4 to 8 times too narrow in our tests on five oxides.", "The magnetic orders were compared without spin–orbit coupling, which is strong on Ru, and can change which is lowest.", "r²SCAN can choose the wrong magnetic order, or give one to a crystal that really has none."], "caution": "Some of these results are doubtful; see the notes after them.", "values": {"gap_slope_with_pressure_meV_per_GPa": 7.0, "gap_slope_with_log_volume_eV": -1.1, "least_direct_gap_slope_with_log_volume_eV": -1.11, "log_moment_slope_with_log_volume": 0.06, "hydrostatic_bulk_modulus_GPa": 157}, "structure": {"cell": {"a": 5.507, "b": 5.728, "c": 9.623, "beta": 124.75}, "sites": [["Ca", "4e", 0.264, 0.0568, 0.7486], ["Yb", "2a", 0, 0, 0], ["Ru", "2d", 0.5, 0, 0.5], ["O", "4e", 0.1602, 0.0397, 0.2658], ["O", "4e", 0.2653, 0.6872, 0.052], ["O", "4e", 0.3762, 0.2165, 0.0582]], "relaxed_in": "r²SCAN", "starting_structure": "a calculated one from the Open Quantum Materials Database"}, "ground_state": {"method": "r²SCAN", "program": "dft", "energy_above_hull_meV_per_atom": 0, "band_gap_eV": 0.68, "band_gap_with_spin_orbit_eV": 0.62, "magnetic_order": "antiferromagnetic"}, "notes_on_the_results": {"notes": ["With 2% less and more volume (steps of 0.02 in ln V), and the shape and atoms relaxed, in the same magnetic order, the pressure changes by +3.26 and −3.01 GPa, which is a bulk modulus of 157 GPa. Each 1% of volume changes a by 0.36%, b by 0.28% and c by 0.35%, and the angles too.", "The r²SCAN gap changes by +21 meV when squeezed and by −23 meV when stretched, so dE/d ln V is −1.10 eV and dE/dP is 7.0 meV per GPa.", "The least direct gap changes by +21 meV when squeezed and by −24 meV when stretched, so its dE/d ln V is −1.11 eV and its dE/dP is 7.1 meV per GPa.", "The integral of the spin density's size, which is 0.39 μB per atom, changes by −0.14% when squeezed and by +0.11% when stretched, so d ln m/d ln V is 0.06.", "Its elastic constants didn't settle whether the structure is mechanically stable, and these results are for it with its symmetry kept.", "The remaining notes are on the crystal's structure and ground state.", "A run with spin–orbit coupling can settle in several states, so it was started both afresh and from the saved density of a run without the coupling. The start from the density gives the values with the coupling, since it ended 8 meV per Yb atom below the fresh start, which had a gap of 0.54 eV. These starts can't rule out a still lower state. Each run that read the density was on the DFT code, and its time includes a repeat of the run that saved it."]}, "run_times": {"this_property": ["r²SCAN relaxation in a fixed cell, 6 runs (20 atoms, 150 k-points, spin-polarised): from 4.8 min (1 step) to 8.7 min (5 steps) on 16 vCPUs (AMD EPYC), summing to 43 min.", "r²SCAN relaxation in a fixed cell, 3 runs (20 atoms, 150 k-points, spin-polarised): from 7.8 min (3 steps) to 12 min (6 steps) on 32 vCPUs (AMD EPYC), summing to 32 min.", "r²SCAN relaxation in a fixed cell, with its SCF unconverged, 3 runs (20 atoms, 150 k-points, spin-polarised): 3.4 to 3.8 min each on 16 vCPUs (AMD EPYC), summing to 11 min.", "r²SCAN single point with band energies, 3 runs (20 atoms, 150 k-points, bands at 85 k-points, spin-polarised): 2.8 to 3.8 min each on 16 vCPUs (AMD EPYC), summing to 10 min.", "Together these used 34 vCPU-hours."]}}